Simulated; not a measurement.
{"formula": "K2Na2IrO4", "space_group": "P2_1/c", "property": "relaxed structure and formation energy", "method": {"name": "r²SCAN", "program": "dft", "known_error": "On oxides and halides in our tests, it missed measured formation enthalpies by 0.07 eV per atom and volumes by 1% on average. Its competing phases and elements may have used any of our builds. Put on one zero, their energies agreed within 0.13 meV per atom in nine of ten, but about one magnetic run in fifty ended in another state."}, "notes": ["A learned potential took the relaxation's first steps, and DFT finished it. No distortion of lower symmetry was looked for, except any that an order of spins or orbitals brings, so the crystal may be unstable against one.", "The values with spin–orbit coupling rest on a further run, with no atom moved and the spins started along c. All the others leave it out.", "The hull is built from a list of measured and predicted phases of these elements, in the same method. Most of those were relaxed by a learned potential and then loosely by DFT, which in a few left the potential's cell as it was.", "In our tests the cohesive energies of 22 transition metals missed by 0.4 eV per atom on average, and a compound carries its elements' errors in proportion.", "A label such as K1 counts that element's sites, in the structure's order.", "The formation energy is relative to bcc K, bcc Na, fcc Ir and O₂ molecules.", "Our list of phases has no other structure of this formula, so none was compared.", "Its gap is called direct or indirect in the zone of the magnetic cell, which is twice as large as the crystal's primitive cell and folds its bands.", "With spin–orbit coupling a gap in r²SCAN is usually too narrow, so it needn't be nearer the real one than the gap without.", "The magnetic orders were compared without spin–orbit coupling, which is strong on Ir, and can change which is lowest.", "r²SCAN can choose the wrong magnetic order, or give one to a crystal that really has none."], "caution": "Some of these results are doubtful; see the notes after them.", "values": {"formation_energy_eV_per_atom": -1.433, "energy_above_hull_meV_per_atom": 0, "cohesive_energy_eV_per_atom": 3.92, "band_gap_eV": 1.21, "gap_is_direct": true, "least_direct_gap_eV": 1.21, "density_g_per_cm3": 4.43, "volume_Å3_per_atom": 15.84, "magnetic_order": "antiferromagnetic", "kind_of_order_is_decided_in_this_method": true, "net_moment_μB_per_formula_unit": 0.0, "formation_energy_with_spin_orbit_eV_per_atom": -1.437, "band_gap_with_spin_orbit_eV": 1.07, "dimensions_of_bonding": 3, "is_polar": false, "nearest_neighbours_Å": {"Ir–O": 1.91, "Na–O": 2.27, "K–O": 2.65}, "neighbours": {"K1": "5 O at 2.72 to 2.89 Å", "K2": "5 O at 2.65 to 2.74 Å", "Na1 and Na2": "5 O at 2.27 to 2.40 Å", "Ir": "4 O (3 at 1.91 and 1 at 1.93 Å) [IrO₄ square]", "O1, O2 and O3": "1 Ir at 1.91 Å, 2 Na at 2.27 to 2.39 Å and 3 K at 2.65 to 2.89 Å", "O4": "1 Ir at 1.93 Å, 4 Na at 2.31 to 2.40 Å and 1 K at 2.85 Å"}, "shortest_distances_of_other_pairs_Å": {"Na–Na": 2.83, "K–Na": 3.18, "Na–Ir": 3.22, "K–K": 3.29, "K–Ir": 3.43}, "lowest_mixture_of_other_formulas": [{"formula": "K4IrO4", "space_group": "C2/m", "share_of_atoms": 0.5, "formation_energy_eV_per_atom": -1.395, "structure_is_from": "the Materials Project"}, {"formula": "Na4IrO4", "space_group": "I4/m", "share_of_atoms": 0.5, "formation_energy_eV_per_atom": -1.438, "structure_is_from": "the Materials Project"}], "energy_above_that_mixture_meV_per_atom": -17}, "structure": {"cell": {"a": 5.986, "b": 11.111, "c": 9.306, "beta": 112.91}, "sites": [["K", "4e", 0.1548, 0.133, 0.2789], ["K", "4e", 0.1657, 0.6377, 0.0027], ["Na", "4e", 0.0668, 0.1081, 0.9069], ["Na", "4e", 0.4313, 0.6128, 0.405], ["Ir", "4e", 0.4862, 0.13, 0.7297], ["O", "4e", 0.2168, 0.0346, 0.7243], ["O", "4e", 0.2415, 0.7248, 0.7603], ["O", "4e", 0.2789, 0.2314, 0.5671], ["O", "4e", 0.2983, 0.5348, 0.5994]], "relaxed_in": "r²SCAN", "before_relaxation": {"source": "a calculated one from the Materials Project", "space_group": "P2_1/c", "cell": {"a": 6.088, "b": 11.297, "c": 9.455, "beta": 112.94}, "sites": [["K", "4e", 0.1577, 0.1344, 0.2789], ["K", "4e", 0.1657, 0.6374, 0.0025], ["Na", "4e", 0.0655, 0.1084, 0.9058], ["Na", "4e", 0.4319, 0.6128, 0.4051], ["Ir", "4e", 0.486, 0.1298, 0.7291], ["O", "4e", 0.2181, 0.0348, 0.7242], ["O", "4e", 0.2431, 0.7245, 0.7614], ["O", "4e", 0.2786, 0.2304, 0.5664], ["O", "4e", 0.2988, 0.5349, 0.601]]}}, "notes_on_the_results": {"notes": ["Through its 5 O, Na1 shares edges with 3 Na and 1 Ir, and corners with 3 Na (Na–O–Na 116 to 159°) and 3 Ir. Through its 5 O, Na2 shares edges with 3 Na and 2 Ir, and corners with 3 Na (Na–O–Na 116 to 159°) and 1 Ir. Through its 4 O, Ir shares edges with 3 Na, and corners with 4 Na. That count leaves out K.", "The relaxed crystal is itself among the listed phases, one from the Materials Project, and the Materials Project or the COD lists a sample in its space group.", "Its band edges weren't searched for again with spin–orbit coupling, so its gap with that may be too wide.", "Without a U, the gap in r²SCAN of a compound with moments on an open d shell can be several times too narrow."]}, "run_times": {"relaxation_and_ground_state": ["The learned potential PET-MAD, first guess at the structure, which DFT may not use (36 atoms): 14 s on 4 vCPUs (AMD EPYC).", "r²SCAN single point, 22 runs: from 11 s (36 atoms, 40 k-points, light settings) to 58 s (72 atoms, 40 k-points, spin-polarised) on 16 vCPUs (AMD EPYC), summing to 11 min.", "r²SCAN relaxation (36 atoms, 36 k-points, spin-polarised, 5 steps): 33 s on 16 vCPUs (AMD EPYC).", "r²SCAN single point with band energies, 4 runs (72 atoms, spin-polarised): from 35 s (6 k-points, bands at 14 k-points) to 2.3 min (40 k-points, bands at 40 k-points) on 16 vCPUs (AMD EPYC), summing to 6.8 min.", "r²SCAN+SOC single point with band energies (72 atoms, 6 k-points, bands at 14 k-points): 2.9 min on 16 vCPUs (AMD EPYC).", "Together these used 5.6 vCPU-hours."]}}